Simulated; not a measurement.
{"formula": "Au5Sn", "space_group": "P-1", "property": "orbital make-up of the electronic states", "method": {"name": "r²SCAN, with Löwdin's projections of the states", "program": "our DFT code", "known_error": "In our tests on 61 crystals, our DFT code and VASP agreed within 0.05 eV on a centre and 1 point on a share nine times in ten, but another choice of orbitals often changes a share by 10 to 60% of itself, and typically moves a centre by 0.1 eV, or by 0.3 for an early metal's d and 0.7 for a metal's p."}, "notes": ["Our DFT code projects the states on free atoms' orbitals, made orthogonal by Löwdin's method, and our own script averages over energy, so counts and shares are approximate.", "A shell's centre is the mean energy of the middle 80% of its filled states, over all its element's atoms, and its marks are the means around their 10% and 90% points. Its count includes its share of the bonds, so a formally empty shell has one too.", "Energies are from the Fermi level, and states are counted down to −12 eV, or −17 for Sn 5s and Sn 5p. A shell may have gaps between its marks, so its centre is a mean and needn't be a level. Weight in a distant band can pull a mark far out, and the centre too.", "Densities of states are of both spins, and are converged to about 5%, except beside narrow peaks and in dips. Those at the Fermi level are averaged over about 0.1 eV, so beside a steep edge they take in its tail.", "These states are calculated without spin–orbit coupling, which would split Au 5d and Sn 5p.", "The remaining notes are on the crystal's structure and ground state.", "The crystal's structure is within 0.1 Å of space group C2/m."], "caution": "Some of these results are doubtful; see the notes after them.", "values": {"filled_shells": {"Au 5d": {"electrons_per_atom": 9.7, "centre_eV": -4.53, "lower_mark_eV": -6.4, "upper_mark_eV": -2.7}, "Sn 5s": {"electrons_per_atom": 1.7, "centre_eV": -7.38, "lower_mark_eV": -10.2, "upper_mark_eV": -1.2}, "Sn 5p": {"electrons_per_atom": 2.8, "centre_eV": -4.37, "lower_mark_eV": -7.5, "upper_mark_eV": -0.6}}, "states_at_the_fermi_level_per_eV_per_atom": 0.32, "mean_states_per_eV_per_atom_in_ranges_from_the_fermi_level": {"−1.5 to 0 eV": 0.33, "−0.3 to 0 eV": 0.33, "0 to 0.3 eV": 0.33, "0 to 1.5 eV": 0.3}, "shares_at_the_fermi_level_percent": {"Sn 5p": 24, "Au 5d": 24, "Sn 5s": 7, "the rest": 44}, "states_at_the_fermi_level_per_eV_per_atom_of_its_element": {"Au 5d": 0.094, "Sn 5s": 0.14, "Sn 5p": 0.47}}, "structure": {"cell": {"a": 4.207, "b": 5.157, "c": 5.893, "alpha": 72.66, "beta": 90.22, "gamma": 66.34}, "sites": [["Au", "1a", 0, 0, 0], ["Au", "2i", 0.3327, 0.3331, 0.1642], ["Au", "2i", 0.3325, 0.3364, 0.6711], ["Sn", "1b", 0, 0, 0.5]], "relaxed_in": "r²SCAN", "starting_structure": "a calculated one from the Alexandria database"}, "ground_state": {"method": "r²SCAN", "program": "our DFT code", "energy_above_hull_meV_per_atom": 57, "magnetic_order": "none"}, "notes_on_the_results": {"notes": ["Within 1.5 eV of the Fermi level the density of states, per eV and atom and averaged over about 0.1 eV, is highest (0.38) at −1.05 eV. Within 1.5 eV of the Fermi level it is lowest (0.26) at +0.60 eV.", "The rest of the states lies in shells that aren't named, such as most elements' outer s, or in no orbital, as between the atoms. At the Fermi level it is so large that the named shells are a poor description. Most metals' empty p shells aren't projected on, so their neighbours' counts and shares take in part of that weight.", "The remaining notes are on the crystal's structure and ground state.", "Another structure of this formula, a measured one (COD 1510571) in space group R32, lies 19 meV per atom below the crystal."]}, "run_times": {"this_property": ["Our DFT code, r²SCAN single point with density of states (6 atoms, 504 k-points, 3,060-point k-mesh for the density of states): 51 s on 16 vCPUs (AMD EPYC)."]}}